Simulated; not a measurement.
{"formula": "Ba2AgGa3", "space_group": "Fmmm", "property": "relaxed structure and formation energy", "method": {"name": "r²SCAN", "program": "dft", "known_error": "On alloys and other crystals with few anions or none in our tests, it missed measured formation enthalpies by 0.05 eV per atom and volumes by 1.5% on average. Its competing phases and elements may have used any of our builds. Put on one zero, their energies agreed within 0.13 meV per atom in nine of ten, but about one magnetic run in fifty ended in another state."}, "notes": ["A learned potential took the relaxation's first steps, and DFT finished it. No distortion of lower symmetry was looked for, except any that an order of spins or orbitals brings, so the crystal may be unstable against one.", "The hull is built from a list of measured and predicted phases of these elements, in the same method. Most of those were relaxed by a learned potential and then loosely by DFT, which in a few left the potential's cell as it was.", "In our tests the cohesive energies of 22 transition metals missed by 0.4 eV per atom on average, and a compound carries its elements' errors in proportion.", "The states at the Fermi level are averaged over about 0.1 eV.", "A label such as Ba1 counts that element's sites, in the structure's order.", "The formation energy is relative to bcc Ba, fcc Ag and α-Ga.", "Our list of phases has no other structure of this formula, so none was compared."], "values": {"formation_energy_eV_per_atom": -0.458, "energy_above_hull_meV_per_atom": 47, "cohesive_energy_eV_per_atom": 3.04, "band_gap_eV": 0.0, "states_at_fermi_level_per_eV_per_atom": 0.55, "unenhanced_sommerfeld_coefficient_mJ_per_K2_per_mol_of_atoms": 1.3, "density_g_per_cm3": 5.6, "volume_Å3_per_atom": 29.26, "magnetic_order": "none", "dimensions_of_bonding": 3, "is_polar": false, "nearest_neighbours_Å": {"Ga–Ga": 2.49, "Ag–Ga": 2.7, "Ba–Ag": 3.5}, "neighbours": {"Ba1": "4 Ag at 3.58 Å and 8 Ga at 3.63 Å", "Ba2": "2 Ag at 3.50 Å and 10 Ga (4 at 3.54, 4 at 3.62 and 2 at 3.64 Å)", "Ag": "3 Ga (1 at 2.70 and 2 at 2.78 Å) and 6 Ba (2 at 3.50 and 4 at 3.58 Å)", "Ga1": "2 Ga at 2.49 Å, 1 Ag at 2.70 Å and 6 Ba (4 at 3.63 and 2 at 3.64 Å)", "Ga2": "2 Ga at 2.49 and 2.53 Å, 1 Ag at 2.78 Å and 6 Ba (2 at 3.54, 2 at 3.62 and 2 at 3.63 Å)"}, "lowest_mixture_of_other_formulas": [{"formula": "BaGa2", "space_group": "P6/mmm", "share_of_atoms": 0.75, "formation_energy_eV_per_atom": -0.577, "structure_is_from": "the Materials Project"}, {"formula": "BaAg2", "space_group": "P6/mmm", "share_of_atoms": 0.25, "formation_energy_eV_per_atom": -0.291, "structure_is_from": "the Materials Project"}], "energy_above_that_mixture_meV_per_atom": 47}, "structure": {"cell": {"a": 9.092, "b": 9.795, "c": 15.768}, "sites": [["Ba", "8f", 0.25, 0.25, 0.25], ["Ba", "8h", 0, 0.2317, 0], ["Ag", "8i", 0, 0, 0.1686], ["Ga", "8i", 0, 0, 0.3399], ["Ga", "16n", 0.2357, 0, 0.4198]], "relaxed_in": "r²SCAN", "before_relaxation": {"source": "a calculated one from the Alexandria database", "space_group": "Fmmm", "cell": {"a": 9.163, "b": 9.823, "c": 15.953}, "sites": [["Ba", "8f", 0.25, 0.25, 0.25], ["Ba", "8h", 0, 0.2335, 0], ["Ag", "8i", 0, 0, 0.1684], ["Ga", "8i", 0, 0, 0.339], ["Ga", "16n", 0.2377, 0, 0.4194]]}}, "notes_on_the_results": {"notes": ["The BaAg₂ in the mixture lies 7 meV per atom below a measured form, which is in space group Imma (COD 2009180).", "No lower state came from starting with parallel or opposed spins."]}, "run_times": {"relaxation_and_ground_state": ["The learned potential PET-MAD, first guess at the structure, which DFT may not use (12 atoms): 17 s on 4 vCPUs (AMD EPYC).", "r²SCAN single point, 8 runs (12 atoms): from 14 s (96 k-points, light settings) to 49 s (96 k-points, spin-polarised, light settings) on 4 vCPUs (AMD EPYC), summing to 3.9 min.", "r²SCAN single point, 3 runs: from 7 s (12 atoms, 256 k-points) to 20 s (12 atoms, 96 k-points, spin-polarised, light settings) on 16 vCPUs (AMD EPYC), summing to 47 s.", "r²SCAN relaxation (12 atoms, 128 k-points, 5 steps): 12 s on 16 vCPUs (AMD EPYC).", "r²SCAN single point with band energies (12 atoms, 147 k-points, bands at 110 k-points): 17 s on 16 vCPUs (AMD EPYC).", "Together these used 37 vCPU-minutes."]}}